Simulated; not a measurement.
{"formula": "ThCoGa4", "space_group": "Cmcm", "property": "orbital make-up of the electronic states", "method": {"name": "r²SCAN, with Löwdin's projections of the states", "program": "our DFT code", "known_error": "In our tests on 61 crystals, our DFT code and VASP agreed within 0.05 eV on a centre and 1 point on a share nine times in ten, but another choice of orbitals often changes a share by 10 to 60% of itself, and typically moves a centre by 0.1 eV, or by 0.3 for an early metal's d and 0.7 for a metal's p."}, "notes": ["Our DFT code projects the states on free atoms' orbitals, made orthogonal by Löwdin's method, and our own script averages over energy, so counts and shares are approximate.", "A shell's centre is the mean energy of the middle 80% of its filled states, over all its element's atoms, and its marks are the means around their 10% and 90% points. Its count includes its share of the bonds, so a formally empty shell has one too.", "Energies are from the Fermi level, and states are counted down to −12 eV, or −17 for Th 6d, Ga 4s and Ga 4p. A shell may have gaps between its marks, so its centre is a mean and needn't be a level. Weight in a distant band can pull a mark far out, and the centre too.", "Densities of states are of both spins, and are converged to about 5%, except beside narrow peaks and in dips. Those at the Fermi level are averaged over about 0.1 eV, so beside a steep edge they take in its tail.", "The rest of the states lies in shells that aren't named, such as most elements' outer s, or in no orbital, as between the atoms. Most metals' empty p shells aren't projected on, so their neighbours' counts and shares take in part of that weight.", "The d shell of Th is wide enough to take in part of the neighbours' states, so its weight in the filled states and at the Fermi level can be too high.", "The f shell of Th is empty in the free atom, so its count is mixed in from other states, and its weight in the filled states and at the Fermi level depends much on the projection.", "These states are calculated without spin–orbit coupling, which would split Th 5f and Th 6d.", "The remaining notes are on the crystal's structure and ground state.", "r²SCAN puts the magnetic metals Cr, Fe and Co too low in energy beside many of their compounds, so one that has been made can seem unstable, most of all where that element is among its competing phases."], "values": {"filled_shells": {"Th 6d": {"electrons_per_atom": 2.9, "centre_eV": -2.99, "lower_mark_eV": -7.2, "upper_mark_eV": -0.7}, "Th 5f": {"electrons_per_atom": 0.6, "centre_eV": -1.5, "lower_mark_eV": -4.6, "upper_mark_eV": -0.2}, "Co 3d": {"electrons_per_atom": 8.0, "centre_eV": -1.64, "lower_mark_eV": -3.2, "upper_mark_eV": -0.7}, "Ga 4s": {"electrons_per_atom": 1.1, "centre_eV": -6.38, "lower_mark_eV": -9.5, "upper_mark_eV": -2.6}, "Ga 4p": {"electrons_per_atom": 2.0, "centre_eV": -3.4, "lower_mark_eV": -8.0, "upper_mark_eV": -0.8}}, "states_at_the_fermi_level_per_eV_per_atom": 0.4, "mean_states_per_eV_per_atom_in_ranges_from_the_fermi_level": {"−1.5 to 0 eV": 0.8, "−0.3 to 0 eV": 0.43, "0 to 0.3 eV": 0.31, "0 to 1.5 eV": 0.49}, "shares_at_the_fermi_level_percent": {"Ga 4p": 36, "Co 3d": 27, "Th 6d": 15, "Th 5f": 13, "Ga 4s": 6, "the rest": 3}, "states_at_the_fermi_level_per_eV_per_atom_of_its_element": {"Th 6d": 0.36, "Th 5f": 0.31, "Co 3d": 0.65, "Ga 4s": 0.037, "Ga 4p": 0.22}}, "structure": {"cell": {"a": 4.137, "b": 15.596, "c": 6.562}, "sites": [["Th", "4c", 0, 0.3846, 0.25], ["Co", "4c", 0, 0.7266, 0.25], ["Ga", "4a", 0, 0, 0], ["Ga", "4c", 0, 0.5782, 0.25], ["Ga", "8f", 0, 0.1911, 0.0564]], "relaxed_in": "r²SCAN", "starting_structure": "a calculated one from the Materials Project"}, "ground_state": {"method": "r²SCAN", "program": "our DFT code", "energy_above_hull_meV_per_atom": 9, "magnetic_order": "none"}, "notes_on_the_results": {"notes": ["Within 1.5 eV of the Fermi level the density of states, per eV and atom and averaged over about 0.1 eV, is highest (1.44) at −1.20 eV. It stays above half of that from −2.93 to −0.78 eV, which reaches beyond those 1.5 eV. Within 1.5 eV of the Fermi level it is lowest (0.28) at +0.25 eV."]}, "run_times": {"this_property": ["Our DFT code, r²SCAN single point with density of states (12 atoms, 486 k-points, 2,890-point k-mesh for the density of states): 55 s on 16 vCPUs (AMD EPYC)."]}}